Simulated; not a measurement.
{"formula": "ScPdGa", "space_group": "P-62m", "property": "relaxed structure and formation energy", "method": {"name": "r²SCAN", "program": "dft", "known_error": "On alloys and other crystals with few anions or none in our tests, it missed measured formation enthalpies by 0.05 eV per atom and volumes by 1.5% on average. Its competing phases and elements may have used any of our builds. Put on one zero, their energies agreed within 0.13 meV per atom in nine of ten, but about one magnetic run in fifty ended in another state."}, "notes": ["A learned potential took the relaxation's first steps, and DFT finished it. No distortion of lower symmetry was looked for, except any that an order of spins or orbitals brings, so the crystal may be unstable against one.", "The hull is built from a list of measured and predicted phases of these elements, in the same method. Most of those were relaxed by a learned potential and then loosely by DFT, which in a few left the potential's cell as it was.", "In our tests the cohesive energies of 22 transition metals missed by 0.4 eV per atom on average, and a compound carries its elements' errors in proportion.", "The states at the Fermi level are averaged over about 0.1 eV.", "A label such as Pd1 counts that element's sites, in the structure's order.", "The formation energy is relative to hcp Sc (ferromagnetic in r²SCAN, unlike the real metal; the moments lower that metal by about 40 meV per Sc atom), fcc Pd (ferromagnetic in r²SCAN, unlike the real metal; the moments lower that metal by about 10 meV per Pd atom) and α-Ga."], "structure": {"cell": {"a": 7.293, "c": 3.353}, "sites": [["Sc", "3f", 0.3959, 0, 0], ["Pd", "1a", 0, 0, 0], ["Pd", "2d", "1/3", "2/3", 0.5], ["Ga", "3g", 0.726, 0, 0.5]], "relaxed_in": "r²SCAN", "before_relaxation": {"source": "a calculated one from the Alexandria database", "space_group": "P-62m", "cell": {"a": 7.374, "c": 3.339}, "sites": [["Sc", "3f", 0.3921, 0, 0], ["Pd", "1a", 0, 0, 0], ["Pd", "2d", "1/3", "2/3", 0.5], ["Ga", "3g", 0.7235, 0, 0.5]]}}, "values": {"formation_energy_eV_per_atom": -0.893, "energy_above_hull_meV_per_atom": 0, "cohesive_energy_eV_per_atom": 4.55, "band_gap_eV": 0.0, "states_at_fermi_level_per_eV_per_atom": 0.67, "unenhanced_sommerfeld_coefficient_mJ_per_K2_per_mol_of_atoms": 1.58, "density_g_per_cm3": 7.13, "volume_Å3_per_atom": 17.16, "magnetic_order": "none", "dimensions_of_bonding": 3, "is_polar": false, "nearest_neighbours_Å": {"Pd–Ga": 2.61, "Sc–Pd": 2.8}, "neighbours": {"Sc": "5 Pd (4 at 2.80 and 1 at 2.89 Å), 6 Ga (2 at 2.93 and 4 at 3.06 Å) and 2 Sc at 3.35 Å", "Pd1": "6 Ga at 2.61 Å and 3 Sc at 2.89 Å", "Pd2": "3 Ga at 2.67 Å and 6 Sc at 2.80 Å", "Ga": "4 Pd (2 at 2.61 and 2 at 2.67 Å) and 6 Sc (2 at 2.93 and 4 at 3.06 Å)"}, "shortest_distances_of_other_pairs_Å": {"Pd–Pd": 3.35, "Ga–Ga": 3.35}, "lowest_mixture_of_other_formulas": [{"formula": "Sc3PdGa5", "space_group": "P-62m", "share_of_atoms": 0.429, "formation_energy_eV_per_atom": -0.79, "structure_is_by_analogy": true}, {"formula": "ScPd2Ga", "space_group": "Fm-3m", "share_of_atoms": 0.381, "formation_energy_eV_per_atom": -0.882, "structure_is_from": "the Materials Project"}, {"formula": "ScPd", "space_group": "Pm-3m", "share_of_atoms": 0.191, "formation_energy_eV_per_atom": -0.908, "structure_is_from": "the Materials Project"}], "energy_above_that_mixture_meV_per_atom": -46}, "notes_on_the_results": {"notes": ["Another structure of this formula, one from the Materials Project in space group Pnma, lies 1 meV per atom above the crystal, which counts as a tie, and has nearly the same volume.", "No lower state came from starting with parallel or opposed spins."]}, "run_times": {"relaxation_and_ground_state": ["The learned potential PET-MAD, first guess at the structure, which DFT may not use (9 atoms): 20 s on 4 vCPUs (AMD EPYC).", "r²SCAN single point, 11 runs: from 10 s (9 atoms, 275 k-points, light settings) to 80 s (18 atoms, 150 k-points, spin-polarised, light settings) on 4 vCPUs (Intel Xeon), summing to 6.2 min.", "r²SCAN single point, 3 runs (18 atoms, spin-polarised, light settings): from 21 s to 85 s (both of those: 198 k-points) on 16 vCPUs, summing to 2.7 min.", "r²SCAN relaxation (9 atoms, 275 k-points, 7 steps): 31 s on 4 vCPUs (Intel Xeon).", "r²SCAN relaxation (9 atoms, 735 k-points, 6 steps): 10 s on 16 vCPUs (AMD EPYC).", "r²SCAN single point with band energies (9 atoms, 432 k-points, bands at 144 k-points): 18 s on 16 vCPUs (Intel Xeon).", "Together these used 78 vCPU-minutes."]}}